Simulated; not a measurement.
{"formula": "Ge", "space_group": "Fd-3m", "property": "optical phonons", "units": {"highest phonon at Γ with LO–TO splitting": "cm⁻¹", "TO phonon at Γ": "cm⁻¹", "LO phonon at Γ": "cm⁻¹", "highest phonon at Γ without LO–TO splitting": "cm⁻¹"}, "notes": ["The starting structure is a measured one from the Crystallography Open Database, with 2 atoms in the primitive cell.", "A method without structure_from relaxed the crystal itself. Its time sums all of its runs on this crystal, with any search of magnetic orders. A method with structure_from starts from that ground state, whose runs its time leaves out, and so does one with relaxed_again_from, which then relaxes the crystal by its own method. Runs on elements and free atoms, which many crystals share, are mostly left out too. Machines differ, so like runs' times can differ severalfold. K-points are counted before symmetry."], "calculated": {"learned potentials": [{"method": "PET-MAD, harmonic, on a structure that the potential relaxed and DFT didn't", "program": "the learned potential PET-MAD", "relaxed_again_from": "r²SCAN", "calculation": "harmonic phonons in a learned potential", "qualified_as": {"highest phonon at Γ with LO–TO splitting": "the same as without the splitting, since it has no polar mode"}, "values": {"highest phonon at Γ without LO–TO splitting": 286, "highest phonon at Γ with LO–TO splitting": 286, "TO phonon at Γ": 286, "LO phonon at Γ": 286}, "vCPU_hours": 0.017, "longest_run": "phonopy, phonon spectrum and thermal properties from given force constants (2 atoms): 2 s on 4 vCPUs (Intel Xeon)"}, {"method": "PET-OMAD, harmonic, on a structure that the potential relaxed and DFT didn't", "program": "the learned potential PET-OMAD", "relaxed_again_from": "r²SCAN", "calculation": "harmonic phonons in a learned potential", "qualified_as": {"highest phonon at Γ with LO–TO splitting": "the same as without the splitting, since it has no polar mode"}, "values": {"highest phonon at Γ without LO–TO splitting": 284, "highest phonon at Γ with LO–TO splitting": 284, "TO phonon at Γ": 284, "LO phonon at Γ": 284}, "vCPU_hours": 0.017, "longest_run": "phonopy, phonon spectrum and thermal properties from given force constants (2 atoms): 2 s on 4 vCPUs (Intel Xeon)"}, {"method": "PET-OMat, harmonic, on a structure that the potential relaxed and DFT didn't", "program": "the learned potential PET-OMat", "relaxed_again_from": "r²SCAN", "calculation": "harmonic phonons in a learned potential", "qualified_as": {"highest phonon at Γ with LO–TO splitting": "the same as without the splitting, since it has no polar mode"}, "values": {"highest phonon at Γ without LO–TO splitting": 277, "highest phonon at Γ with LO–TO splitting": 277, "TO phonon at Γ": 277, "LO phonon at Γ": 277}, "vCPU_hours": 0.013, "longest_run": "phonopy, phonon spectrum and thermal properties from given force constants (2 atoms): 2 s on 4 vCPUs (Intel Xeon)"}], "the local density approximation": [{"method": "LDA", "program": "our DFT code", "structure_from": "LDA", "calculation": "lattice dynamics at Γ", "qualified_as": {"highest phonon at Γ with LO–TO splitting": "the same as without the splitting, since it has no polar mode"}, "values": {"highest phonon at Γ without LO–TO splitting": 291, "highest phonon at Γ with LO–TO splitting": 291, "TO phonon at Γ": 291, "LO phonon at Γ": 291}, "vCPU_hours": 0.017, "longest_run": "Our DFT code, LDA DFPT Γ-point phonons with their ground state (2 atoms, 17×17×17 k-mesh): 15 s on 4 vCPUs (Intel Xeon)"}], "GGAs": [{"method": "AM05", "program": "VASP 6.6.1", "structure_from": "AM05", "calculation": "lattice dynamics at Γ", "qualified_as": {"highest phonon at Γ with LO–TO splitting": "the same as without the splitting, since it has no polar mode"}, "values": {"highest phonon at Γ without LO–TO splitting": 286, "highest phonon at Γ with LO–TO splitting": 286, "TO phonon at Γ": 286, "LO phonon at Γ": 286}}, {"method": "BLYP", "program": "our DFT code", "structure_from": "BLYP", "calculation": "lattice dynamics at Γ", "qualified_as": {"highest phonon at Γ with LO–TO splitting": "the same as without the splitting, since it has no polar mode"}, "values": {"highest phonon at Γ without LO–TO splitting": 248, "highest phonon at Γ with LO–TO splitting": 248, "TO phonon at Γ": 248, "LO phonon at Γ": 248}, "vCPU_hours": 0.022, "longest_run": "Our DFT code, BLYP DFPT Γ-point phonons with their ground state (2 atoms, 16×16×16 k-mesh): 20 s on 4 vCPUs (Intel Xeon)"}, {"method": "PBE", "program": "our DFT code", "structure_from": "PBE", "calculation": "lattice dynamics at Γ", "qualified_as": {"highest phonon at Γ with LO–TO splitting": "the same as without the splitting, since it has no polar mode"}, "values": {"highest phonon at Γ without LO–TO splitting": 272, "highest phonon at Γ with LO–TO splitting": 272, "TO phonon at Γ": 272, "LO phonon at Γ": 272}, "vCPU_hours": 0.044, "longest_run": "Our DFT code, PBE DFPT Γ-point phonons with their ground state (2 atoms, 16×16×16 k-mesh): 40 s on 4 vCPUs (Intel Xeon)"}, {"method": "PBEsol", "program": "our DFT code", "structure_from": "PBEsol", "calculation": "lattice dynamics at Γ", "qualified_as": {"highest phonon at Γ with LO–TO splitting": "the same as without the splitting, since it has no polar mode"}, "values": {"highest phonon at Γ without LO–TO splitting": 285, "highest phonon at Γ with LO–TO splitting": 285, "TO phonon at Γ": 285, "LO phonon at Γ": 285}, "vCPU_hours": 0.013, "longest_run": "Our DFT code, PBEsol DFPT Γ-point phonons with their ground state (2 atoms, 16×16×16 k-mesh): 12 s on 4 vCPUs (Intel Xeon)"}, {"method": "revPBE", "program": "our DFT code", "structure_from": "revPBE", "calculation": "lattice dynamics at Γ", "qualified_as": {"highest phonon at Γ with LO–TO splitting": "the same as without the splitting, since it has no polar mode"}, "values": {"highest phonon at Γ without LO–TO splitting": 268, "highest phonon at Γ with LO–TO splitting": 268, "TO phonon at Γ": 268, "LO phonon at Γ": 268}, "vCPU_hours": 0.016, "longest_run": "Our DFT code, revPBE DFPT Γ-point phonons with their ground state (2 atoms, 16×16×16 k-mesh): 14 s on 4 vCPUs (AMD EPYC)"}, {"method": "RPBE", "program": "our DFT code", "structure_from": "RPBE", "calculation": "lattice dynamics at Γ", "qualified_as": {"highest phonon at Γ with LO–TO splitting": "the same as without the splitting, since it has no polar mode"}, "values": {"highest phonon at Γ without LO–TO splitting": 267, "highest phonon at Γ with LO–TO splitting": 267, "TO phonon at Γ": 267, "LO phonon at Γ": 267}, "vCPU_hours": 0.02, "longest_run": "Our DFT code, RPBE DFPT Γ-point phonons with their ground state (2 atoms, 16×16×16 k-mesh): 18 s on 4 vCPUs (Intel Xeon)"}], "GGAs with dispersion forces": [{"method": "BEEF-vdW", "program": "VASP 6.6.1", "structure_from": "BEEF-vdW", "calculation": "lattice dynamics at Γ", "qualified_as": {"highest phonon at Γ with LO–TO splitting": "the same as without the splitting, since it has no polar mode"}, "values": {"highest phonon at Γ without LO–TO splitting": 270, "highest phonon at Γ with LO–TO splitting": 270, "TO phonon at Γ": 270, "LO phonon at Γ": 270}}, {"method": "optB86b-vdW", "program": "VASP 6.6.1", "structure_from": "optB86b-vdW", "calculation": "lattice dynamics at Γ", "qualified_as": {"highest phonon at Γ with LO–TO splitting": "the same as without the splitting, since it has no polar mode"}, "values": {"highest phonon at Γ without LO–TO splitting": 280, "highest phonon at Γ with LO–TO splitting": 280, "TO phonon at Γ": 280, "LO phonon at Γ": 280}}, {"method": "optB88-vdW", "program": "VASP 6.6.1", "structure_from": "optB88-vdW", "calculation": "lattice dynamics at Γ", "qualified_as": {"highest phonon at Γ with LO–TO splitting": "the same as without the splitting, since it has no polar mode"}, "values": {"highest phonon at Γ without LO–TO splitting": 272, "highest phonon at Γ with LO–TO splitting": 272, "TO phonon at Γ": 272, "LO phonon at Γ": 272}}, {"method": "PBE+D3", "program": "our DFT code", "structure_from": "PBE+D3", "calculation": "lattice dynamics at Γ", "qualified_as": {"highest phonon at Γ with LO–TO splitting": "the same as without the splitting, since it has no polar mode"}, "values": {"highest phonon at Γ without LO–TO splitting": 285, "highest phonon at Γ with LO–TO splitting": 285, "TO phonon at Γ": 285, "LO phonon at Γ": 285}, "vCPU_hours": 0.02, "longest_run": "Our DFT code, PBE+D3 DFPT Γ-point phonons with their ground state (2 atoms, 16×16×16 k-mesh): 18 s on 4 vCPUs (Intel Xeon)"}, {"method": "rev-vdW-DF2", "program": "VASP 6.6.1", "structure_from": "rev-vdW-DF2", "calculation": "lattice dynamics at Γ", "qualified_as": {"highest phonon at Γ with LO–TO splitting": "the same as without the splitting, since it has no polar mode"}, "values": {"highest phonon at Γ without LO–TO splitting": 277, "highest phonon at Γ with LO–TO splitting": 277, "TO phonon at Γ": 277, "LO phonon at Γ": 277}}, {"method": "revPBE+D3", "program": "our DFT code", "structure_from": "revPBE+D3", "calculation": "lattice dynamics at Γ", "qualified_as": {"highest phonon at Γ with LO–TO splitting": "the same as without the splitting, since it has no polar mode"}, "values": {"highest phonon at Γ without LO–TO splitting": 292, "highest phonon at Γ with LO–TO splitting": 292, "TO phonon at Γ": 292, "LO phonon at Γ": 292}, "vCPU_hours": 0.016, "longest_run": "Our DFT code, revPBE+D3 DFPT Γ-point phonons with their ground state (2 atoms, 16×16×16 k-mesh): 14 s on 4 vCPUs (AMD EPYC)"}, {"method": "rVV10", "program": "VASP 6.6.1", "structure_from": "rVV10", "calculation": "lattice dynamics at Γ", "qualified_as": {"highest phonon at Γ with LO–TO splitting": "the same as without the splitting, since it has no polar mode"}, "values": {"highest phonon at Γ without LO–TO splitting": 262, "highest phonon at Γ with LO–TO splitting": 262, "TO phonon at Γ": 262, "LO phonon at Γ": 262}}, {"method": "vdW-DF-cx", "program": "VASP 6.6.1", "structure_from": "vdW-DF-cx", "calculation": "lattice dynamics at Γ", "qualified_as": {"highest phonon at Γ with LO–TO splitting": "the same as without the splitting, since it has no polar mode"}, "values": {"highest phonon at Γ without LO–TO splitting": 286, "highest phonon at Γ with LO–TO splitting": 286, "TO phonon at Γ": 286, "LO phonon at Γ": 286}}, {"method": "vdW-DF2", "program": "VASP 6.6.1", "structure_from": "vdW-DF2", "calculation": "lattice dynamics at Γ", "qualified_as": {"highest phonon at Γ with LO–TO splitting": "the same as without the splitting, since it has no polar mode"}, "values": {"highest phonon at Γ without LO–TO splitting": 239, "highest phonon at Γ with LO–TO splitting": 239, "TO phonon at Γ": 239, "LO phonon at Γ": 239}}, {"method": "vdW-DF3-opt2", "program": "VASP 6.6.1", "structure_from": "vdW-DF3-opt2", "calculation": "lattice dynamics at Γ", "qualified_as": {"highest phonon at Γ with LO–TO splitting": "the same as without the splitting, since it has no polar mode"}, "values": {"highest phonon at Γ without LO–TO splitting": 278, "highest phonon at Γ with LO–TO splitting": 278, "TO phonon at Γ": 278, "LO phonon at Γ": 278}}], "meta-GGAs": [{"method": "LAK", "program": "VASP 6.6.1", "structure_from": "LAK", "calculation": "lattice dynamics at Γ", "qualified_as": {"highest phonon at Γ with LO–TO splitting": "the same as without the splitting, since it has no polar mode"}, "values": {"highest phonon at Γ without LO–TO splitting": 298, "highest phonon at Γ with LO–TO splitting": 298, "TO phonon at Γ": 298, "LO phonon at Γ": 298}}, {"method": "MS2", "program": "VASP 6.6.1", "structure_from": "MS2", "calculation": "lattice dynamics at Γ", "qualified_as": {"highest phonon at Γ with LO–TO splitting": "the same as without the splitting, since it has no polar mode"}, "values": {"highest phonon at Γ without LO–TO splitting": 297, "highest phonon at Γ with LO–TO splitting": 297, "TO phonon at Γ": 297, "LO phonon at Γ": 297}}, {"method": "OFR2", "program": "VASP 6.6.1", "structure_from": "OFR2", "calculation": "lattice dynamics at Γ", "qualified_as": {"highest phonon at Γ with LO–TO splitting": "the same as without the splitting, since it has no polar mode"}, "values": {"highest phonon at Γ without LO–TO splitting": 295, "highest phonon at Γ with LO–TO splitting": 295, "TO phonon at Γ": 295, "LO phonon at Γ": 295}}, {"method": "revTPSS", "program": "VASP 6.6.1", "structure_from": "revTPSS", "calculation": "lattice dynamics at Γ", "qualified_as": {"highest phonon at Γ with LO–TO splitting": "the same as without the splitting, since it has no polar mode"}, "values": {"highest phonon at Γ without LO–TO splitting": 292, "highest phonon at Γ with LO–TO splitting": 292, "TO phonon at Γ": 292, "LO phonon at Γ": 292}}, {"method": "r²SCAN", "program": "our DFT code", "structure_from": "r²SCAN", "calculation": "the dielectric response", "caution": "Some of these results are doubtful; see the notes after them.", "values": {"highest phonon at Γ with LO–TO splitting": 297}, "vCPU_hours": 0.046, "longest_run": "Our DFT code, r²SCAN DFPT Γ-point phonons, permittivity and Born charges with their ground state (2 atoms, 9×9×9 k-mesh, 12×12×12 non-uniform k-mesh for the field's response in a reduced basis): 41 s on 4 vCPUs (Intel Xeon)", "notes_on_the_results": {"notes": ["The k-mesh may be coarse for the vibrations. It wasn't refined further, since a small error in their forces would change the static permittivity by under 4%.", "In r²SCAN, whose gaps are usually too narrow, the least direct gap is only 0.37 eV, so ε∞, which screens the LO–TO splitting, may be too large."]}}, {"method": "r²SCAN", "program": "VASP 6.6.1; our DFT code", "structure_from": "r²SCAN", "calculation": "the dielectric response", "qualified_as": {"highest phonon at Γ with LO–TO splitting": "from a repeat of the vibrations alone; the same as without the splitting, since it has no polar mode", "TO phonon at Γ": "from a repeat of the vibrations alone", "LO phonon at Γ": "from a repeat of the vibrations alone"}, "values": {"highest phonon at Γ with LO–TO splitting": 298, "TO phonon at Γ": 298, "LO phonon at Γ": 298}, "notes_on_the_results": {"notes": ["The electronic permittivity wasn't repeated. In r²SCAN the least direct gap is only 0.37 eV, and under 1 eV VASP's response needs more k-points than we give it time for. The ions' part of the permittivity wasn't repeated."]}}, {"method": "r²SCAN", "program": "our DFT code", "structure_from": "r²SCAN", "calculation": "lattice dynamics at Γ", "qualified_as": {"highest phonon at Γ with LO–TO splitting": "the same as without the splitting, since it has no polar mode"}, "values": {"highest phonon at Γ without LO–TO splitting": 297, "highest phonon at Γ with LO–TO splitting": 297, "TO phonon at Γ": 297, "LO phonon at Γ": 297}, "vCPU_hours": 0.01, "longest_run": "Our DFT code, r²SCAN DFPT Γ-point phonons with their ground state (2 atoms, 9×9×9 k-mesh): 9 s on 4 vCPUs (Intel Xeon)"}, {"method": "r²SCAN+D3", "program": "our DFT code", "structure_from": "r²SCAN+D3", "calculation": "the dielectric response", "caution": "Some of these results are doubtful; see the notes after them.", "values": {"highest phonon at Γ with LO–TO splitting": 301}, "vCPU_hours": 0.43, "longest_run": "Our DFT code, r²SCAN+D3 DFPT Γ-point phonons, permittivity and Born charges with their ground state (2 atoms, 1,024 k-points, 4,704-point non-uniform k-mesh for the field's response in a reduced basis): 6.5 min on 4 vCPUs (Intel Xeon)", "notes_on_the_results": {"notes": ["The k-mesh may be coarse for the vibrations. It wasn't refined further, since a small error in their forces would change the static permittivity by under 4%.", "In r²SCAN+D3, whose gaps are usually too narrow, the least direct gap is only 0.49 eV, so ε∞, which screens the LO–TO splitting, may be too large."]}}, {"method": "r²SCAN+D3", "program": "our DFT code", "structure_from": "r²SCAN+D3", "calculation": "lattice dynamics at Γ", "qualified_as": {"highest phonon at Γ with LO–TO splitting": "the same as without the splitting, since it has no polar mode"}, "values": {"highest phonon at Γ without LO–TO splitting": 301, "highest phonon at Γ with LO–TO splitting": 301, "TO phonon at Γ": 301, "LO phonon at Γ": 301}, "vCPU_hours": 0.013, "longest_run": "Our DFT code, r²SCAN+D3 DFPT Γ-point phonons with their ground state (2 atoms, 1,024 k-points): 12 s on 4 vCPUs (Intel Xeon)"}, {"method": "r²SCAN+D4", "program": "our DFT code", "structure_from": "r²SCAN+D4", "calculation": "the dielectric response", "caution": "Some of these results are doubtful; see the notes after them.", "values": {"highest phonon at Γ with LO–TO splitting": 300}, "vCPU_hours": 0.3, "longest_run": "Our DFT code, r²SCAN DFPT permittivity and Born charges with their ground state (2 atoms, 1,024 k-points, 4,704-point non-uniform k-mesh for the field's response in a reduced basis): 4.5 min on 4 vCPUs (AMD EPYC)", "notes_on_the_results": {"notes": ["In r²SCAN, whose gaps are usually too narrow, the least direct gap is only 0.46 eV, so ε∞, which screens the LO–TO splitting, may be too large."]}}, {"method": "r²SCAN+D4", "program": "our DFT code", "structure_from": "r²SCAN+D4", "calculation": "lattice dynamics at Γ", "qualified_as": {"highest phonon at Γ with LO–TO splitting": "the same as without the splitting, since it has no polar mode"}, "values": {"highest phonon at Γ without LO–TO splitting": 300, "highest phonon at Γ with LO–TO splitting": 300, "TO phonon at Γ": 300, "LO phonon at Γ": 300}, "vCPU_hours": 0.0044, "longest_run": "Our DFT code, r²SCAN+D4 finite-difference Γ-point phonons with their ground state (2 atoms, 1,024 k-points): 4 s on 4 vCPUs (AMD EPYC)"}, {"method": "r²SCAN+rVV10", "program": "our DFT code", "structure_from": "r²SCAN+rVV10", "calculation": "the dielectric response", "caution": "Some of these results are doubtful; see the notes after them.", "values": {"highest phonon at Γ with LO–TO splitting": 299}, "vCPU_hours": 0.4, "longest_run": "Our DFT code, r²SCAN DFPT permittivity and Born charges with their ground state (2 atoms, 1,024 k-points, 4,704-point non-uniform k-mesh for the field's response in a reduced basis): 5.8 min on 4 vCPUs (Intel Xeon)", "notes_on_the_results": {"notes": ["In r²SCAN, whose gaps are usually too narrow, the least direct gap is only 0.47 eV, so ε∞, which screens the LO–TO splitting, may be too large."]}}, {"method": "r²SCAN+rVV10", "program": "our DFT code", "structure_from": "r²SCAN+rVV10", "calculation": "lattice dynamics at Γ", "qualified_as": {"highest phonon at Γ with LO–TO splitting": "the same as without the splitting, since it has no polar mode"}, "values": {"highest phonon at Γ without LO–TO splitting": 299, "highest phonon at Γ with LO–TO splitting": 299, "TO phonon at Γ": 299, "LO phonon at Γ": 299}, "vCPU_hours": 0.011, "longest_run": "Our DFT code, r²SCAN+rVV10 finite-difference Γ-point phonons with their ground state (2 atoms, 1,024 k-points): 10 s on 4 vCPUs (Intel Xeon)"}, {"method": "SCAN", "program": "VASP 6.6.1", "structure_from": "SCAN", "calculation": "lattice dynamics at Γ", "qualified_as": {"highest phonon at Γ with LO–TO splitting": "the same as without the splitting, since it has no polar mode"}, "values": {"highest phonon at Γ without LO–TO splitting": 298, "highest phonon at Γ with LO–TO splitting": 298, "TO phonon at Γ": 298, "LO phonon at Γ": 298}}], "hybrid functionals": [{"method": "HSE06", "program": "our DFT code", "structure_from": "HSE06", "calculation": "the dielectric response", "values": {"highest phonon at Γ with LO–TO splitting": 303}, "vCPU_hours": 0.39, "longest_run": "Our DFT code, HSE06 DFPT permittivity and Born charges with their ground state (2 atoms, 6×6×6 k-mesh, 8×8×8 non-uniform k-mesh for the field's response in a reduced basis, 3×3×3 k-mesh for the exact exchange in that response): 40 s on 16 vCPUs (Intel Xeon)"}, {"method": "HSE06", "program": "our DFT code", "structure_from": "HSE06", "calculation": "lattice dynamics at Γ", "qualified_as": {"highest phonon at Γ with LO–TO splitting": "the same as without the splitting, since it has no polar mode"}, "values": {"highest phonon at Γ without LO–TO splitting": 303, "highest phonon at Γ with LO–TO splitting": 303, "TO phonon at Γ": 303, "LO phonon at Γ": 303}, "vCPU_hours": 0.15, "longest_run": "Our DFT code, HSE06 DFPT Γ-point phonons with their ground state (2 atoms, 9×9×9 k-mesh): 33 s on 16 vCPUs (Intel Xeon)"}, {"method": "HSE06+D3", "program": "our DFT code", "structure_from": "HSE06+D3", "calculation": "the dielectric response", "values": {"highest phonon at Γ with LO–TO splitting": 313}, "vCPU_hours": 1.0, "longest_run": "Our DFT code, HSE06 DFPT permittivity and Born charges with their ground state (2 atoms, 6×6×6 k-mesh, 8×8×8 non-uniform k-mesh for the field's response in a reduced basis, 3×3×3 k-mesh for the exact exchange in that response): 1.8 min on 16 vCPUs (Intel Xeon)"}, {"method": "HSE06+D3", "program": "our DFT code", "structure_from": "HSE06+D3", "calculation": "lattice dynamics at Γ", "qualified_as": {"highest phonon at Γ with LO–TO splitting": "the same as without the splitting, since it has no polar mode"}, "values": {"highest phonon at Γ without LO–TO splitting": 313, "highest phonon at Γ with LO–TO splitting": 313, "TO phonon at Γ": 313, "LO phonon at Γ": 313}, "vCPU_hours": 0.54, "longest_run": "Our DFT code, HSE06+D3 DFPT Γ-point phonons with their ground state (2 atoms, 1,024 k-points): 61 s on 32 vCPUs (Intel Xeon)"}, {"method": "HSEsol", "program": "our DFT code", "structure_from": "HSEsol", "calculation": "the dielectric response", "values": {"highest phonon at Γ with LO–TO splitting": 307}, "vCPU_hours": 0.73, "longest_run": "Our DFT code, HSEsol DFPT permittivity and Born charges with their ground state (2 atoms, 6×6×6 k-mesh, 8×8×8 non-uniform k-mesh for the field's response in a reduced basis, 3×3×3 k-mesh for the exact exchange in that response): 70 s on 16 vCPUs (Intel Xeon)"}, {"method": "HSEsol", "program": "our DFT code", "structure_from": "HSEsol", "calculation": "lattice dynamics at Γ", "qualified_as": {"highest phonon at Γ with LO–TO splitting": "the same as without the splitting, since it has no polar mode"}, "values": {"highest phonon at Γ without LO–TO splitting": 307, "highest phonon at Γ with LO–TO splitting": 307, "TO phonon at Γ": 307, "LO phonon at Γ": 307}, "vCPU_hours": 0.33, "longest_run": "Our DFT code, HSEsol DFPT Γ-point phonons with their ground state (2 atoms, 1,024 k-points): 37 s on 32 vCPUs (Intel Xeon)"}, {"method": "PBE0", "program": "our DFT code", "structure_from": "PBE0", "calculation": "lattice dynamics at Γ", "qualified_as": {"highest phonon at Γ with LO–TO splitting": "the same as without the splitting, since it has no polar mode"}, "values": {"highest phonon at Γ without LO–TO splitting": 305, "highest phonon at Γ with LO–TO splitting": 305, "TO phonon at Γ": 305, "LO phonon at Γ": 305}, "vCPU_hours": 0.17, "longest_run": "Our DFT code, PBE0 DFPT Γ-point phonons with their ground state (2 atoms, 9×9×9 k-mesh): 38 s on 16 vCPUs (Intel Xeon)"}, {"method": "r²SCAN0", "program": "our DFT code", "structure_from": "r²SCAN0", "calculation": "lattice dynamics at Γ", "qualified_as": {"highest phonon at Γ with LO–TO splitting": "the same as without the splitting, since it has no polar mode"}, "values": {"highest phonon at Γ without LO–TO splitting": 312, "highest phonon at Γ with LO–TO splitting": 312, "TO phonon at Γ": 312, "LO phonon at Γ": 312}, "vCPU_hours": 0.9, "longest_run": "Our DFT code, r²SCAN0 DFPT Γ-point phonons with their ground state (2 atoms, 1,024 k-points): 1.7 min on 32 vCPUs (Intel Xeon)"}, {"method": "r²SCANh", "program": "our DFT code", "structure_from": "r²SCANh", "calculation": "lattice dynamics at Γ", "qualified_as": {"highest phonon at Γ with LO–TO splitting": "the same as without the splitting, since it has no polar mode"}, "values": {"highest phonon at Γ without LO–TO splitting": 303, "highest phonon at Γ with LO–TO splitting": 303, "TO phonon at Γ": 303, "LO phonon at Γ": 303}, "vCPU_hours": 0.39, "longest_run": "Our DFT code, r²SCANh DFPT Γ-point phonons with their ground state (2 atoms, 9×9×9 k-mesh): 88 s on 16 vCPUs (Intel Xeon)"}]}, "without_a_value": [{"methods": ["the dielectric response, on PBE0 in our DFT code", "the dielectric response, on r²SCANh in our DFT code", "the dielectric response, on r²SCAN0 in our DFT code"], "why": "It ran, and gave no value of this that we count. Its report says: This tool's values are printed only as calculated, and are too unsure to count as results. The response to a field didn't converge with the k-points of our usual mesh, nor with those of a finer one."}, {"methods": ["the dielectric response, on B3LYP in our DFT code"], "why": "Our set-up doesn't run it: A permittivity needs an insulator, and this crystal has no gap, or almost none. That goes by its ground state in B3LYP, whose gap is unsettled, and not by the real crystal."}, {"methods": ["the dielectric response, on LDA in our DFT code"], "why": "Our set-up doesn't run it: A permittivity needs an insulator, and this crystal has no gap, or almost none. That goes by its ground state in LDA, and not by the real crystal."}, {"methods": ["the dielectric response, on PBEsol in our DFT code"], "why": "Our set-up doesn't run it: A permittivity needs an insulator, and this crystal has no gap, or almost none. That goes by its ground state in PBEsol, and not by the real crystal."}, {"methods": ["the dielectric response, on RPBE in our DFT code"], "why": "Our set-up doesn't run it: A permittivity needs an insulator, and this crystal has no gap, or almost none. That goes by its ground state in RPBE, and not by the real crystal."}, {"methods": ["the dielectric response, on revPBE in our DFT code"], "why": "Our set-up doesn't run it: A permittivity needs an insulator, and this crystal has no gap, or almost none. That goes by its ground state in revPBE, and not by the real crystal."}, {"methods": ["the dielectric response, on BLYP in our DFT code"], "why": "Our set-up doesn't run it: A permittivity needs an insulator, and this crystal has no gap, or almost none. That goes by its ground state in BLYP, and not by the real crystal."}, {"methods": ["the dielectric response, on revPBE+D3 in our DFT code"], "why": "Our set-up doesn't run it: A permittivity needs an insulator, and this crystal has no gap, or almost none. That goes by its ground state in revPBE+D3, and not by the real crystal."}, {"methods": ["lattice dynamics at Γ, on B3LYP in our DFT code"], "why": "It gave no result. It stopped with an error."}, {"methods": ["the dielectric response, on PBE in our DFT code"], "why": "Our set-up doesn't run it: A permittivity needs an insulator, and this crystal has no gap, or almost none. That goes by its ground state in PBE, and not by the real crystal."}, {"methods": ["the dielectric response, on PBE+D3 in our DFT code"], "why": "Our set-up doesn't run it: A permittivity needs an insulator, and this crystal has no gap, or almost none. That goes by its ground state in PBE+D3, and not by the real crystal."}, {"methods": ["lattice dynamics at Γ, on r²SCAN-L in VASP"], "why": "It gave no result. The electrons did not reach self-consistency in VASP."}]}